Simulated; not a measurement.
{"material": "bilayer SbS₂", "family": "van der Waals bilayers", "design": {"layer": "SbS2"}, "joint": "bilayer SbS₂", "method": "Two layers in vacuum, at 0 K, with their atoms and lattice relaxed in r²SCAN+rVV10 (PAW, 500 eV, and 700 eV for the lattice). They are also pressed up to 1.2 Å closer and relaxed again, and the lower minimum is kept. Stiffnesses are those between the layers' centres of mass, with each plane of atoms free to move as a whole, and that for shear is the mean of two directions. The parted layers keep the joint's lattice. Where a crystal has two unlike gaps that alternate, only one is calculated. Band gaps are found on a k-mesh, where any spin–orbit shift is r²SCAN's, and any shift to HSE06 is interpolated from a mesh that may be coarser. Energies and forces have no spin–orbit coupling or dipole correction. No other stacking, magnetic order or charge-density wave is sought.", "check_against_measurements": {"summary": "Against the shear modes of few-layer graphene, hBN and 18 stacks of chalcogenides, measured by Raman scattering or pump and probe, the mean shear stiffness was 38% off in a change between two of them, and it met the check's bar only without Bi₂Te₃ (Zhao et al., 2014), which had been set aside beforehand. It was too low in every case, and by 26 to 62% in the tellurides, among them MnBi₂Te₄ (Bartram et al., 2022), the only magnet or ternary, and one crystal's softer direction was threefold off (Froehlicher et al., 2017). Against breathing modes the normal stiffness was too low in 17 of 20 crystals, and most of its error is from Bi₂Te₃ and MnBi₂Te₄, whose measurements others contradict. The gap was 0.15 Å wider on average than 26 bulk crystals' (Crystallography Open Database), or 0.08 Å without the four whose outermost atoms are pnictogens. The work of separation missed its bar, and at 0.19 J/m² off in a change did no better than predicting none.", "properties": {"shear stiffness": {"bar": "met", "least_change_taken_as_resolved": "40%"}, "normal stiffness": {"bar": "missed, with an error in a change of 76% on all 20 crystals, against a bar of 28%, and 104% for predicting no change", "least_change_taken_as_resolved": "80%"}, "gap between the layers": {"bar": "missed, with an error in a change of 0.33 Å, against a bar of 0.15, and 0.64 for predicting no change", "least_change_taken_as_resolved": "0.35 Å"}}, "failed": {"work of separation": "an error in a change of 0.19 J/m², against a bar of 0.10 and 0.19 for predicting no change"}}, "start": "The layers began as they lie in a library's structure of the crystal, which a learned potential had relaxed. The library doesn't list that structure as measured. Their gap began at 2.36 Å. Once relaxed, they were pressed 1.2 Å closer and relaxed again, which led to the same energy, within 0.002 J/m².", "spins": "The calculation has no spin polarisation.", "k_mesh": [14, 7], "values": {"normal_stiffness_GPa_per_nm": 53.5, "breathing_mode_per_cm": 36.8, "breathing_mode_share_of_rigid_motion": 0.86, "shear_stiffness_GPa_per_nm": 12.3, "shear_modes_per_cm": [17.2, 17.6], "gap_between_outermost_nuclei_angstrom": 2.121, "nearest_atoms": "S–S", "nearest_distance_angstrom": 3.42, "work_of_separation_J_per_m2": 0.321, "rigid_pull_angstrom_and_J_per_m2": [[-0.359, 0.0616], [-0.179, 0.0129], [0.001, 0.0], [0.181, 0.0094], [0.361, 0.0315], [0.541, 0.06], [0.721, 0.0905], [0.901, 0.1206], [1.081, 0.1487]], "one_layer_as_it_lies_in_the_joint": {"method": "HSE06 plus r²SCAN's spin–orbit shift", "band_gap_eV": 2.14}, "bilayer": {"method": "HSE06 plus r²SCAN's spin–orbit shift", "band_gap_eV": 1.96}}, "structure_before_relaxing": {"lattice_angstrom": [[3.9911, 0.0, 0.0], [-1.9955, 7.6647, 0.0], [0.0, 0.0, 22.68]], "symbols": ["Sb", "S", "Sb", "S", "S", "S", "Sb", "S", "S", "S", "S", "Sb"], "positions_angstrom": [[1.996, 5.591, 8.035], [1.996, 6.821, 10.174], [1.996, 0.924, 9.418], [0.0, 7.359, 7.28], [0.0, 4.083, 9.364], [0.0, 2.432, 8.089], [0.0, 1.162, 14.669], [0.0, 7.365, 13.366], [0.0, 2.402, 12.533], [1.996, 2.963, 15.4], [0.0, 5.665, 14.568], [1.996, 4.204, 13.264]], "layer": [0, 0, 0, 0, 0, 0, 1, 1, 1, 1, 1, 1]}, "structure": {"lattice_angstrom": [[3.8924, 0.0, 0.0], [-1.9462, 7.5479, 0.0], [0.0, 0.0, 22.68]], "symbols": ["Sb", "S", "Sb", "S", "S", "S", "Sb", "S", "S", "S", "S", "Sb"], "positions_angstrom": [[1.946, 5.568, 8.191], [1.946, 6.8, 10.287], [1.946, 1.019, 9.534], [0.0, 7.307, 7.418], [0.0, 4.117, 9.529], [0.0, 2.48, 8.24], [0.0, 1.053, 14.531], [0.0, 7.172, 13.234], [0.0, 2.276, 12.408], [1.946, 2.826, 15.261], [0.0, 5.505, 14.479], [1.946, 4.071, 13.153]], "layer": [0, 0, 0, 0, 0, 0, 1, 1, 1, 1, 1, 1]}, "run_times": ["r²SCAN+rVV10 relaxation of the lattice in the DFT code, 2 runs (12 atoms): 338 to 632 s each on 16 vCPUs (Intel Xeon).", "r²SCAN+rVV10 relaxation (12 atoms): 28 s on 16 vCPUs (Intel Xeon).", "r²SCAN+rVV10 relaxation, 2 runs (6 atoms): 236 to 281 s each on 4 vCPUs (AMD EPYC).", "r²SCAN+rVV10 single points, 7 runs (12 atoms): 78 to 348 s each on 16 vCPUs (AMD EPYC, Intel Xeon).", "r²SCAN+rVV10 band edges, 4 runs (6 to 12 atoms): 6 to 19 s each on 16 vCPUs (AMD EPYC).", "r²SCAN spin–orbit band edges, 2 runs (6 to 12 atoms): 91 to 121 s each on 16 vCPUs (AMD EPYC, Intel Xeon).", "HSE06 band edges, 2 runs (6 to 12 atoms): 146 to 382 s each on 16 vCPUs (AMD EPYC, Intel Xeon)."]}